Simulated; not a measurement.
{"formula": "Ba2MnHfO6", "space_group": "Fm-3m", "property": "electric field gradients and quadrupole couplings", "method": {"name": "r²SCAN+U (U = 1.7 eV on Mn)", "program": "dft", "known_error": "In our tests on 74 crystals, none a known magnet or with a U, 83 quadrupole couplings lay typically 10% from the measured ones, but small ones can be far off, and in four salts with nearly degenerate d orbitals Fe's Mössbauer splittings were mostly 1.6 to 3 times too large."}, "notes": ["The gradients are for atoms at rest. Vzz is the tensor's principal value of largest size. A coupling is the size of eQVzz/h, for the isotope's tabulated quadrupole moment Q (Stone, IAEA, INDC(NDS)-0833, 2021).", "Spin–orbit coupling is left out, which can move the gradients at and beside Hf. In our tests it moved some heavy elements' by next to nothing, and Bi's in Bi₂Se₃ by over half.", "The gradients are those of the magnetic state, whose order, uneven filling of the orbitals or slight distortion can give a site a gradient or an asymmetry that the structure's symmetry forbids. Where it makes a site's atoms differ, the largest is given. An NQR line leaves out the hyperfine field of that order, which would split it.", "The remaining notes are on the crystal's structure and ground state.", "In our tests on oxides, the gap in r²SCAN with a U missed measured ones by 0.5 eV on average, and was about as often too wide as too narrow.", "r²SCAN+U can choose the wrong magnetic order, or give one to a crystal that really has none."], "caution": "The crystal's structure or ground state is in some doubt; see the notes after the results.", "values": {"sites": {"Ba": {"Vzz_1e21_V_per_m2": 0.006, "asymmetry": 0.0, "isotope": "137Ba", "quadrupole_coupling_size_MHz": 0.035, "highest_NQR_line_MHz": 0.018}, "Mn": {"Vzz_1e21_V_per_m2": 0.031, "asymmetry": 0.0, "isotope": "55Mn", "quadrupole_coupling_size_MHz": 0.247, "highest_NQR_line_MHz": 0.074}, "Hf": {"Vzz_1e21_V_per_m2": 0.034, "asymmetry": 0.0, "isotope": "177Hf", "quadrupole_coupling_size_MHz": 2.75, "highest_NQR_line_MHz": 0.589}, "O": {"Vzz_1e21_V_per_m2": 7.36, "asymmetry": 0.0, "Vzz_axis": "along ⟨100⟩ (along its bonds to Hf and Mn)", "isotope": "17O", "quadrupole_coupling_size_MHz": 4.56, "highest_NQR_line_MHz": 1.37}}}, "structure": {"cell": {"a": 8.058}, "sites": [["Ba", "8c", 0.25, 0.25, 0.25], ["Mn", "4a", 0, 0, 0], ["Hf", "4b", 0.5, 0.5, 0.5], ["O", "24e", 0.2409, 0, 0]], "relaxed_in": "r²SCAN+U (U = 1.7 eV on Mn)", "starting_structure": "a calculated one from the Alexandria database"}, "ground_state": {"method": "r²SCAN+U", "program": "dft", "energy_above_hull_meV_per_atom": 47, "magnetic_order": "antiferromagnetic"}, "notes_on_the_results": {"notes": ["Among the atoms of O, Vzz lies along 3 different directions.", "By Löwdin's projections, O's p orbital along the axis of Vzz holds 1.55 electrons, and the two across it 1.71 each on average. These counts move charge from anions to cations, so they compare only between sites with like neighbours, and to about 0.03 electron. In our tests an imbalance of under 0.2 electron followed the gradient poorly.", "The remaining notes are on the crystal's structure and ground state.", "In rougher runs, whose k-points may differ, another magnetic order lies only 1.9 meV per Mn above the one that is given, and has a gap in r²SCAN+U that is about 0.4 eV narrower."]}, "run_times": {"this_property": ["r²SCAN+U single point with electric field gradients (20 atoms, 256 k-points, spin-polarised): 21 s on 16 vCPUs (AMD EPYC).", "r²SCAN+U single point (20 atoms, 256 k-points, spin-polarised): 31 s on 16 vCPUs (AMD EPYC).", "Together these used 14 vCPU-minutes."]}}